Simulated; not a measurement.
{"formula": "LuBiO4", "space_group": "P2/c", "property": "electric field gradients and quadrupole couplings", "method": {"name": "r²SCAN", "program": "dft", "known_error": "In our tests on 74 crystals, 83 quadrupole couplings of various elements lay typically 10% from the measured ones, and within 25% four times in five, though small ones can be far off."}, "notes": ["The gradients are for atoms at rest. Vzz is the tensor's principal value of largest size. A coupling is the size of eQVzz/h, for the isotope's tabulated quadrupole moment Q (Stone, IAEA, INDC(NDS)-0833, 2021, and for Bi arXiv:2503.19488). A site's number counts its element's sites in the structure's order. The gradients are calculated with harder PAW data than usual, which can change the gradients at elements other than Bi by about a tenth.", "Spin–orbit coupling is left out, which can move the gradients at and beside Lu and Bi. In our tests it moved some heavy elements' by next to nothing, and Bi's in Bi₂Se₃ by over half."], "values": {"sites": {"Lu": {"Vzz_1e21_V_per_m2": 6.86, "asymmetry": 0.35, "isotope": "175Lu", "quadrupole_coupling_size_MHz": 579, "highest_NQR_line_MHz": 122}, "Bi": {"Vzz_1e21_V_per_m2": -22.2, "asymmetry": 0.01, "Vzz_axis": "along a", "isotope": "209Bi", "quadrupole_coupling_size_MHz": 226, "highest_NQR_line_MHz": 37.7}, "O1": {"Vzz_1e21_V_per_m2": 12.7, "asymmetry": 0.03, "isotope": "17O", "quadrupole_coupling_size_MHz": 7.84, "highest_NQR_line_MHz": 2.35}, "O2": {"Vzz_1e21_V_per_m2": 11.0, "asymmetry": 0.17, "isotope": "17O", "quadrupole_coupling_size_MHz": 6.8, "highest_NQR_line_MHz": 2.03}}}, "structure": {"cell": {"a": 5.184, "b": 5.415, "c": 5.404, "beta": 92.38}, "sites": [["Lu", "2e", 0, 0.2413, 0.25], ["Bi", "2f", 0.5, 0.7318, 0.25], ["O", "4g", 0.2424, 0.0502, 0.5575], ["O", "4g", 0.2463, 0.4542, -0.0341]], "relaxed_in": "r²SCAN", "starting_structure": "a calculated one, made by putting other elements into a structure from the Materials Project or the Crystallography Open Database and relaxing it with the learned potential PET-OMat"}, "ground_state": {"method": "r²SCAN", "program": "dft", "energy_above_hull_meV_per_atom": 0, "magnetic_order": "none"}, "notes_on_the_results": {"notes": ["By Löwdin's projections, Bi's p orbital along the axis of Vzz holds 0.56 electrons, and the two across it 0.55 each on average. These counts move charge from anions to cations, so they compare only between sites with like neighbours, and to about 0.03 electron. In our tests an imbalance of under 0.2 electron followed the gradient poorly.", "The remaining notes are on the crystal's structure and ground state.", "At its size, the gap in r²SCAN is typically 20 to 40% too narrow, by our tests, and can be under half the real one."]}, "run_times": {"this_property": ["r²SCAN single point with electric field gradients (12 atoms, 250 k-points, 800 eV cutoff): 44 s on 4 vCPUs (AMD EPYC).", "r²SCAN single point (12 atoms, 250 k-points): 22 s on 4 vCPUs (AMD EPYC).", "Together these used 4.4 vCPU-minutes."]}}